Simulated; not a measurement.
{"step": "MoNF3* + H* → MoNF2* + HF*", "face": "β-Mo₂N(001)", "about": "Part of a network of reactions for the thermal atomic layer deposition of Mo2N on itself. The slab was cut from the crystal at rev-vdW-DF2's lattice (a = 4.244, c = 7.987 Å), and is 10.3 Å thick, with its lowest 67% of atoms held and Mo and N outermost. In rev-vdW-DF2 it had the lowest surface energy of 12 endings with the film's own formula, of 8 low-index faces that aren't polar, each in its smallest cell. In rev-vdW-DF2's tests of this slab with Cl, CO and an adatom, a finer k-mesh than the energies' moved an energy of adsorption by up to 0.03 eV (1.3%), a wider cell (where the site was the same) by 0.01 eV (0.4%), and more held layers by 0.01 eV (0.6%), where the percentages are of those energies' mean size. In rev-vdW-DF2 3.5% of the bulk crystal's phonon modes are imaginary, down to 125i cm⁻¹, so it may distort, though this slab didn't. By that functional's static energies this ending would take up more N wherever the film is stable, so a lone fragment here binds to a face that would probably be partly covered. Vibrations are taken on a rigid slab, so by the reduced mass the stretch of a bond to one of its N, other than H's, can be a quarter or more too low. The film is taken to be this form of the crystal, though it may grow in another, or be amorphous.", "method": "Plane-wave PAW DFT in our DFT code. rev-vdW-DF2 made the structures and vibrations, from starts that learned potentials proposed, and r²SCAN+rVV10, optB88-vdW and RPBE are single points on those structures. optB88-vdW is close kin to rev-vdW-DF2, so their agreement shows little, and RPBE has no dispersion, so it binds large fragments too weakly. A star marks what is adsorbed. Each fragment is alone in its cell on a clean face, where a film that grows is crowded and rough. Energies are electronic, with no zero-point energy unless they say so. The slab is Mo72N36, with its lowest 72 atoms held, in a cell of 1.08 nm² by 27.5 Å, with a dipole correction. Its k-mesh is 2×2 shifted for structures and 3×3 shifted for energies, which are extrapolated from a Gaussian smearing of 0.2 eV. Each energy had a search for lower electronic states. rev-vdW-DF2's also tested for a magnet, and the other methods have spin only where it found one. Wavenumbers are with the slab held still, so by the reduced mass the stretch of a bond to one of its atoms is too low, by up to about half where that atom is much the lighter. Reactants and products are each at their lowest found, and apart, from runs that aren't among those timed here. Atoms count as bonded within 1.22 times the sum of their covalent radii plus 0.1 Å, and hollows of different stacking aren't told apart.", "search": "The learned potential PET-MAD began 18 scans and 40 guesses with the bonds half made, and refined the lowest, which it also tried at 24 other places. Another learned potential climbed from 32 copies of the lowest tops. DFT tried 4 of the lowest paths, and a lower one may exist. Moves between sites and conformers are taken to be faster than the step. One calculator jumped between all these structures, which is the likely cause of any warning on its trajectory's energy.", "known_errors": ["Against 15 barriers of small molecules on Ru, Rh, Ir and NiAl, derived from measurements (three are those of functionals that match molecular beams, one of them RPBE), the mean absolute error was 0.41 eV (46% of the mean size) in rev-vdW-DF2, 0.50 (55%) in r²SCAN+rVV10, 0.35 (39%) in optB88-vdW and 0.16 (18%) in RPBE. On average rev-vdW-DF2 put the 7 from the gas 0.56 eV (77%) too low, the 5 splittings on the surface 0.29 eV (31%) too low and the 3 recombinations 0.28 eV (22%) too high. In rev-vdW-DF2, 29 differences between them of over 0.2 eV (0.87 on average) were 58% off, and 86% had the right sign. So rev-vdW-DF2 missed our pass mark (0.2 eV and 25%, with differences under 50% off and 85% right in sign). RPBE met it. Trends between faces are barely tested. No measured case had a halogen, a precursor or a large ligand, or was on Mo or a silicide.", "In all 26 whole reactions that were checked against tabulated enthalpies (of metal halides, carbonyls and RuO₄), all four methods put the way from the gaseous precursor to the film too far uphill, by a mean 1.6 to 1.9 eV a molecule (47% to 57% of the mean size). Their spread doesn't show this error, and how it's shared among the steps is unknown.", "A random 162 steps were searched again on PET-MAD alone, about three times as hard and from another seed. In rev-vdW-DF2 its top was over 0.1 eV lower (about 14% of a typical barrier) in 24, and that much higher in 11. Only 10 of the lower ones were converged saddles that lead to the products, and those were at most 0.5 eV lower.", "As a test of the program alone, VASP made r²SCAN+rVV10 single points on the same structures for 1099 steps of smaller fragments without spin. Its barriers differed from our DFT code's by a mean 0.004 eV (0.6% of their mean size), and by at most 0.03."], "outcome": "The top is a saddle that was converged on DFT's forces, with a negative curvature along its mode. DFT relaxations from its two sides gave the structures before and after it. Those could stop at 0.05 eV/Å, so either may be a shelf and no true minimum.", "top_above_the_reactants_eV": {"rev-vdW-DF2": 2.3, "r²SCAN+rVV10": 2.52, "optB88-vdW": 2.31, "RPBE": 2.14, "range": "0.38 eV, 16% of their mean size (0.22 eV without RPBE)"}, "reaction_energy_eV": {"rev-vdW-DF2": 1.92, "r²SCAN+rVV10": 2.11, "optB88-vdW": 1.93, "RPBE": 1.73, "range": "0.38 eV, 20% of their mean size (0.19 eV without RPBE)", "signs": "agree"}, "rates": {"about": "By transition-state theory, at kT/h over the highest in free energy of the top and the two sides, with no tunnelling, diffusion or count of equivalent paths. Where two fragments meet, a constant is per site, and is to be multiplied by both coverages. The adsorbate's atoms vibrate harmonically on a rigid slab, with imaginary modes and those under 50 cm⁻¹ raised to that, which understates the entropy of what is loosely bound.", "°C": [200, 300, 400], "forward": {"rev-vdW-DF2_zero_point_change_to_the_top_eV": -0.06, "rev-vdW-DF2_prefactor_over_the_top_at_300_°C_per_s": "3.8e+13", "log10_rate_constant_per_s": {"rev-vdW-DF2": [-10.4, -6.1, -3.1], "r²SCAN+rVV10": [-12.7, -8.0, -4.7], "optB88-vdW": [-10.4, -6.2, -3.2], "RPBE": [-8.6, -4.7, -1.9], "range": [4.1, 3.3, 2.8], "range_without_RPBE": [2.3, 1.9, 1.6]}}, "backward": {"rev-vdW-DF2_zero_point_change_to_the_top_eV": -0.14, "rev-vdW-DF2_prefactor_over_the_top_at_300_°C_per_s": "3.0e+12", "log10_rate_constant_per_s": {"rev-vdW-DF2": [9.9, 10.3, 10.7], "r²SCAN+rVV10": [9.6, 10.1, 10.5], "optB88-vdW": [9.9, 10.4, 10.7], "RPBE": [9.5, 10.1, 10.5], "range": [0.4, 0.3, 0.2], "range_without_RPBE": [0.3, 0.3, 0.2]}}}, "in_rev-vdW-DF2": {"apart": {"MoNF3*": "Mo to 4 Mo; F to 1 Mo (×3); N to 1 Mo", "H*": "H to 4 Mo", "MoNF2*": "Mo to 4 Mo; F to 1 Mo (×2); N to 1 Mo", "HF*": "F to 1 Mo"}, "along_the_path": {"before": {"eV_against_the_top_on_the_structures_mesh": -1.98, "parting_Mo1–F2_Å": 2.18, "forming_F2–H6_Å": 2.94, "bonded": "Mo to 4 Mo; F to 1 Mo (×3); N to 1 Mo; H to 4 Mo"}, "top": {"eV_against_the_top_on_the_structures_mesh": 0.0, "parting_Mo1–F2_Å": 3.4, "forming_F2–H6_Å": 1.15, "bonded": "Mo to 4 Mo; F to 1 Mo (×3); N to 1 Mo"}, "after": {"eV_against_the_top_on_the_structures_mesh": -0.04, "parting_Mo1–F2_Å": 3.11, "forming_F2–H6_Å": 1.0, "bonded": "Mo to 4 Mo; F to 1 Mo (×3); N to 1 Mo"}}, "at_the_top": {"bonds_to_the_slab_Å": {"Mo1–Mo(s)": [2.67, 2.86, 2.87, 3.03], "F2–Mo(s)": [2.27], "F3–Mo(s)": [2.15], "F4–Mo(s)": [2.15], "N5–Mo(s)": [2.05]}, "own_bonds_Å": {"Mo1–F3": 2.02, "Mo1–F4": 2.02, "Mo1–N5": 1.73, "F2–H6": 1.15}, "bader_charge_e": -1.38, "bader_charges_e": {"Mo1": 1.33, "F2": -0.72, "F3": -0.68, "F4": -0.68, "N5": -0.93, "H6": 0.3}, "work_function_eV": {"clean": 4.15, "with_it": 4.53}, "d_band_centre_of_the_bonded_atoms_when_clean_eV": -0.3, "largest_move_of_a_slab_atom_Å": 0.13, "wavenumbers_cm-1": "611i 103 109 136 144 159 189 197 280 303 324 430 449 458 470 496 796 881", "structure_Å": "Mo1 0.00 0.00 1.73; F2 2.39 -2.42 1.72; F3 1.63 1.17 1.90; F4 -1.17 -1.63 1.91; N5 -1.21 1.22 1.87; H6 3.07 -3.10 1.09; Mo(s) 1.61 1.30 -0.25; Mo(s) -1.31 -1.62 -0.24; Mo(s) 1.61 -1.62 -0.25; Mo(s) -1.35 1.29 -0.18"}}, "run_times": ["a search for a fragment's poses with the learned potential PET-MAD (113 atoms): 1,070 s on 16 vCPUs (AMD EPYC).", "a search for a step's saddles with the learned potential PET-MAD (114 atoms): 2,423 s on 16 vCPUs (AMD EPYC).", "rev-vdW-DF2 search for a saddle and its ends in our DFT code, with the learned potential PET-MAD choosing the steps, 2 runs (114 atoms): 834 to 1,744 s each on 16 vCPUs (AMD EPYC).", "rev-vdW-DF2 relaxation of a slab in our DFT code (108 atoms): 56 s on 16 vCPUs (AMD EPYC).", "rev-vdW-DF2 single point on a slab in our DFT code, with a search for lower electronic states, 3 runs (108 to 114 atoms): 31 to 1,487 s each on 16 vCPUs (AMD EPYC, Intel Xeon).", "r²SCAN+rVV10 single point on a slab in our DFT code, with a search for lower electronic states, 2 runs (108 to 114 atoms): 227 to 328 s each on 16 vCPUs (AMD EPYC).", "optB88-vdW single point on a slab in our DFT code, with a search for lower electronic states, 2 runs (108 to 114 atoms): 95 to 226 s each on 16 vCPUs (AMD EPYC, Intel Xeon).", "RPBE single point on a slab in our DFT code, with a search for lower electronic states, 2 runs (108 to 114 atoms): 122 to 195 s each on 16 vCPUs (Intel Xeon).", "searches for saddles and their ends with a learned potential, and not DFT (114 atoms): 8 s on one shared H100.", "rev-vdW-DF2 force constants of an adsorbate by finite differences in our DFT code (114 atoms): 599 s on 16 vCPUs (AMD EPYC)."]}